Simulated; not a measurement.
{"formula": "Ag3PSe4", "space_group": "I-42m", "property": "Seebeck coefficient against doping and temperature", "of": {"carriers": "electrons"}, "method": {"name": "Boltzmann equation at a constant relaxation time, on HSE06's bands with spin–orbit coupling, as our own script fitted them to its levels and r²SCAN's", "program": "The DFT code and BoltzTraP2 26.3.1", "known_error": "In our tests on 16 doped crystals with gaps under 1 eV in r²SCAN, it missed 66 measured coefficients by 20 μV/K in the median, and nine in ten by under 70."}, "notes": ["BoltzTraP2 interpolated the bands from 368 k-points that symmetry leaves distinct, and misses further points near the edges by about 1 meV.", "Each mass is that of one parabolic band with as many electrons and the same conductivity or Seebeck coefficient.", "The values without an axis are for grains of all orientations side by side.", "While one sign of carrier conducts, the coefficient depends on how the relaxation time changes with energy, and not on its length. The second set of values has scattering in proportion to the density of states, which in doped crystals missed measurements by more, nearly always falling short, and sometimes had the wrong sign.", "Doping only moves the Fermi level in the static crystal's bands, which is crude at 10²¹ per cm³. Phonon drag and polarons are left out, and whether the crystal can be so doped or so heated isn't calculated.", "The remaining notes are on the crystal's structure and ground state.", "r²SCAN+rVV10 puts Cu's and Ag's filled d levels too high, so such a compound's gap is typically 0.6 to 1.1 eV too narrow, and can close."], "caution": "Some of these results are doubtful; see the notes after them.", "values": {"net_doping_per_cm3": [1e+18, 1e+19, 1e+20, 1e+21], "seebeck_coefficient_microvolt_per_K": {"300 K": [-248, -93, -26, null], "600 K": [-342, -163, -61, null], "900 K": [-406, -221, -105, null]}, "seebeck_coefficient_with_scattering_by_density_of_states_microvolt_per_K": {"300 K": [-196, -54, 1, null], "600 K": [-281, -107, 4, null], "900 K": [-336, -150, -10, null]}, "seebeck_coefficient_by_axis_microvolt_per_K": {"a": {"300 K": [-248, -93, -26, null], "600 K": [-342, -162, -64, null], "900 K": [-407, -222, -111, null]}, "c": {"300 K": [-249, -94, -27, null], "600 K": [-343, -164, -56, null], "900 K": [-405, -218, -91, null]}}, "conductivity_over_relaxation_time_1e18_per_ohm_m_s": {"300 K": [0.18, 1.6, 11, null], "600 K": [0.16, 1.5, 10, null], "900 K": [0.14, 1.3, 8.9, null]}, "conductivity_over_relaxation_time_by_axis_1e18_per_ohm_m_s": {"a": {"300 K": [0.19, 1.7, 11, null], "600 K": [0.17, 1.5, 10, null], "900 K": [0.14, 1.4, 9.2, null]}, "c": {"300 K": [0.17, 1.5, 10, null], "600 K": [0.15, 1.4, 9.5, null], "900 K": [0.13, 1.2, 8.1, null]}}, "undoped_seebeck_coefficient_microvolt_per_K": {"900 K": -482}, "undoped_seebeck_coefficient_with_scattering_by_density_of_states_microvolt_per_K": {"900 K": -654}, "undoped_seebeck_coefficient_by_axis_microvolt_per_K": {"a": {"900 K": -454}, "c": {"900 K": -545}}, "undoped_conductivity_over_relaxation_time_1e18_per_ohm_m_s": {"900 K": 0.0039}, "undoped_conductivity_over_relaxation_time_by_axis_1e18_per_ohm_m_s": {"a": {"900 K": 0.0041}, "c": {"900 K": 0.0035}}, "undoped_carriers_of_each_sign_per_cm3": {"900 K": 2.4e+16}, "fermi_level_above_the_conduction_band_bottom_eV": {"300 K": [0.0, 0.1, 0.4, null], "600 K": [-0.07, 0.08, 0.37, null], "900 K": [-0.17, 0.03, 0.32, null]}, "conductivity_mass_in_electron_masses": {"300 K": [0.16, 0.17, 0.27, null], "600 K": [0.17, 0.19, 0.28, null], "900 K": [0.2, 0.21, 0.32, null]}, "seebeck_mass_in_electron_masses": {"300 K": [0.14, 0.15, 0.19, null], "600 K": [0.15, 0.16, 0.22, null], "900 K": [0.17, 0.18, 0.27, null]}, "highest_power_factor_over_relaxation_time_1e10_W_per_m_K2_s": {"300 K": 1.5, "600 K": 7.5, "900 K": 18}, "doping_at_that_power_factor_per_cm3": {"300 K": 5e+18, "600 K": 2e+20, "900 K": 3e+20}, "seebeck_coefficient_at_that_power_factor_microvolt_per_K": {"300 K": -134, "600 K": -67, "900 K": -99}, "with_a_coefficient_of_at_least_100_microvolt_per_K": {"highest_power_factor_over_relaxation_time_1e10_W_per_m_K2_s": {"600 K": 4.1, "900 K": 13}, "doping_at_that_power_factor_per_cm3": {"600 K": 2e+19, "900 K": 2e+20}, "seebeck_coefficient_at_that_power_factor_microvolt_per_K": {"600 K": -135, "900 K": -100}}, "gap_of_these_bands_eV": 1.29}, "structure": {"cell": {"a": 5.931, "c": 11.221}, "sites": [["Ag", "2a", 0, 0, 0], ["Ag", "4d", 0, 0.5, 0.25], ["P", "2b", 0, 0, 0.5], ["Se", "8i", 0.2183, 0.2183, 0.386]], "relaxed_in": "r²SCAN+rVV10", "starting_structure": "a calculated one from the Open Quantum Materials Database"}, "ground_state": {"method": "r²SCAN+rVV10", "program": "dft", "energy_above_hull_meV_per_atom": 41, "magnetic_order": "none"}, "notes_on_the_results": {"notes": ["The bands are r²SCAN's, corrected by a fit to HSE06's own levels at 37 k-points. Near the edges the fit misses a point that is left out of it by about 5 meV, on average.", "The bands have a gap of 1.29 eV, against a gap of 0.66 eV in r²SCAN with spin–orbit coupling.", "Within 0.3 eV of their bottom, the conduction bands have minima at Γ (one valley).", "The undoped values hang on the gap, and the coefficient above all on the assumption that electrons and holes have the same relaxation time. At 900 K they hold only for a perfect crystal, since a real one's defects can outnumber so few carriers. At 900 K the coefficient can be tens of μV/K off, since the sums count no state over 18 kT from the Fermi level. At 300 and 600 K the gap is too wide for the sums to give them.", "A null Seebeck coefficient at one doping is where the Fermi level would lie over 0.5 eV beyond the gap, which wasn't calculated.", "The highest power factor is sought among the dopings of 10¹⁷ to 10²¹ per cm³ that give the coefficient the carriers' own sign, and leave the Fermi level within 0.5 eV of the gap. At 600 and 900 K it is still rising at one of those limits. At 600 and 900 K its coefficient is under 100 μV/K in size, so the carriers' own conduction of heat would leave a poor thermoelectric.", "The remaining notes are on the crystal's structure and ground state.", "Another structure of this formula, one from the Materials Project in space group Pmn2_1, lies 26 meV per atom below the crystal."]}, "run_times": {"this_property": ["r²SCAN single point, 2 runs (8 atoms): 9 s (75 k-points) and 16 s (200 k-points) on 4 vCPUs (AMD EPYC).", "r²SCAN single point with band energies, 2 runs (8 atoms, 147 k-points): 16 s (bands at 20 k-points) and 27 s (bands at 70 k-points) on 4 vCPUs (AMD EPYC).", "r²SCAN+SOC single point with band energies, 8 runs (8 atoms, 5×5×5 k-mesh): from 13 s (bands at 16 k-points) to 62 s (bands at 69 k-points) on 16 vCPUs (Intel Xeon), summing to 4.3 min.", "r²SCAN+SOC single point with band energies (8 atoms, 5×5×5 k-mesh, bands at 3 k-points): 49 s on 4 vCPUs (Intel Xeon).", "Gaussian-process model of a hybrid's correction to the bands, 3 runs: 2 to 3 s each on 4 vCPUs (AMD EPYC), summing to 7 s.", "HSE06+SOC single point with band energies, 2 runs (8 atoms, 16 k-points, light settings): 2.8 min (bands at 14 k-points) and 4.3 min (bands at 18 k-points) on 16 vCPUs (Intel Xeon).", "BoltzTraP2, band interpolation and Boltzmann transport (8 atoms, 10 bands, 368 irreducible k-points): 11 s on 4 vCPUs (AMD EPYC).", "BoltzTraP2, band interpolation and search for valleys (8 atoms, 10 bands, 368 irreducible k-points): 11 s on 4 vCPUs (AMD EPYC).", "Together these used 3.2 vCPU-hours."]}}